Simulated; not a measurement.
{"formula": "MgSiN2", "space_group": "I-42d", "property": "effective masses", "method": {"name": "r²SCAN without spin–orbit coupling or phonons, as the bare bands' conductivity masses, averaged over each edge's carriers at 300 K", "program": "The DFT code and BoltzTraP2 26.3.1", "known_error": "In our tests against HSE06 with spin–orbit coupling, r²SCAN's mean masses were 8% off for the electrons of 12 semiconductors and 13% off for the holes of nine, which were mostly too light."}, "notes": ["A carrier's mass is the harmonic mean over directions.", "The distance to the next band is the least at one k-point, among the states within 0.1 eV of the edge.", "Coordinates of k are in the reciprocal axes of the conventional cell.", "The remaining notes are on the crystal's structure and ground state.", "The gap in r²SCAN is typically 20 to 30% too narrow, by our tests."], "values": {"electron_mass_mₑ": 0.43, "electron_masses_by_direction_mₑ": {"in the ab plane": 0.45, "along c": 0.39}, "electron_density_of_states_mass_mₑ": 0.42, "effective_density_of_conduction_states_at_300_K_per_cm3": 6.9e+18, "conduction_bottom_at": "Γ", "distance_to_the_next_conduction_band_eV": 0.85, "hole_mass_mₑ": 1.8, "hole_masses_by_direction_mₑ": {"in the ab plane": 1.9, "along c": 1.6}, "hole_density_of_states_mass_mₑ": 4.4, "effective_density_of_valence_states_at_300_K_per_cm3": 2.3e+20, "valence_top_at": "near k = (0.32, 0.02, 1)", "distance_to_the_next_valence_band_eV": 0.19}, "structure": {"cell": {"a": 4.592, "c": 8.012}, "sites": [["Mg", "4a", 0, 0, 0], ["Si", "4b", 0, 0, 0.5], ["N", "8d", 0.3126, 0.25, 0.125]], "relaxed_in": "r²SCAN", "starting_structure": "a calculated one from the Materials Project"}, "ground_state": {"method": "r²SCAN", "program": "dft", "energy_above_hull_meV_per_atom": 33, "magnetic_order": "none"}, "notes_on_the_results": {"notes": ["The remaining notes are on the crystal's structure and ground state.", "The crystal lies 33 meV per atom above another structure of this formula, one from the Materials Project in space group Pna2_1."]}, "run_times": {"this_property": ["r²SCAN single point with band energies, 7 runs (8 atoms, 5×5×5 k-mesh): from 4 s (bands at 1 k-point) to 11 s (bands at 320 k-points) on 4 vCPUs (AMD EPYC), summing to 60 s.", "BoltzTraP2, band interpolation and Boltzmann transport (8 atoms, 5 bands, 651 irreducible k-points): 30 s on 4 vCPUs (Intel Xeon).", "Together these used 6.0 vCPU-minutes."]}}